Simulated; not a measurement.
{"formula": "ZrPd6Ag", "space_group": "P4/mmm", "property": "optical response and colour of a metal", "method": {"name": "r²SCAN", "program": "dft", "known_error": "In our tests on 21 metals, its reflectance near 633 nm missed the measured one by 4 percentage points in the median, but by 19 to 28 in copper, TiN and AuAl₂, and in an earlier test by 38 in VN."}, "notes": ["The spectrum is that of independent particles, without local fields or spin–orbit coupling. The free electrons' damping isn't calculated, but taken as 0.1 eV. The transitions between bands are smeared by 0.1 eV, and their lifetimes, which would smooth peaks and dips, are left out.", "A reflectance is a flat surface's at normal incidence, and the colour is that of its mirror reflection in daylight. They and ε are means over polarisations. The film is free-standing and has that mean ε, and the sunlight is AM1.5G. The sphere is far smaller than the wavelength, and a value for a range is a mean over photon energy.", "The lowest plasmon is taken as the first energy at which ε₁ rises through zero with an ε₂ under 2, or under 5 if that zero is sharp. The strongest peak of energy loss can lie far higher. Over 8 eV ε₁ often grazes zero, so the plasmon can be many eV wide, and another zero could have counted. Its energy hasn't been tested against measurement."], "structure": {"cell": {"a": 5.638, "c": 3.964}, "sites": [["Zr", "1a", 0, 0, 0], ["Pd", "2f", 0, 0.5, 0], ["Pd", "4k", 0.2486, 0.2486, 0.5], ["Ag", "1c", 0.5, 0.5, 0]], "relaxed_in": "r²SCAN", "starting_structure": "a guess, made by putting other elements into another crystal's structure, and relaxing or resizing it with learned potentials"}, "values": {"unscreened_plasma_energy_of_free_electrons_eV": 4.45, "least_unscreened_plasma_energy_over_polarisations_eV": 3.9, "polarisation_of_plasmon_and_onset": "across c", "lowest_plasmon_eV": 8.75, "interband_onset_eV": null, "reflectance_percent": {"450 nm": 61, "550 nm": 58, "633 nm": 55, "650 nm": 54}, "permittivity_at_633_nm": {"ε1": 8.7, "ε2": 27}, "interband_ε2": {"0.5 eV": 43, "0.75 eV": 35, "1 eV": 40, "1.25 eV": 23, "1.5 eV": 18, "2 eV": 27, "3 eV": 19, "5 eV": 5.9}, "colour_CIELAB": {"L*": 80, "a*": -1, "b*": -3, "C*": 3}, "sunlight_absorbed_by_an_opaque_piece_percent": 41, "daylight_through_a_10_nm_film_percent": 15, "width_of_hyperbolic_range_eV": 0.0, "absorption_of_a_small_sphere_in_water_um2_per_um3": {"400 to 700 nm": 10, "700 to 1350 nm": 5.6}, "mean_interband_ε2_from_800_to_2500_nm": 31}, "ground_state": {"method": "r²SCAN", "program": "dft", "energy_above_hull_meV_per_atom": 9, "magnetic_order": "none"}, "notes_on_the_results": {"notes": ["The free electrons' plasma energy is 4.45 eV (4.7 across c and 3.9 along c). The plasmon is given for light polarised across c, where the crystal conducts best. That polarisation's ε₁ first rises through zero at 1.38 eV, but with an ε₂ of 20 that is too damped to count as a plasmon. The lowest zero that is sharp, or has little loss, is the plasmon at 8.75 eV.", "Up to 8 eV, the mean ε₂ of the transitions between bands has a local peak of 29 at 2.2 eV. For light polarised across c, the ε₂ of the transitions between bands is already over 1 at 0.3 eV, the lowest energy that is looked at, so no onset is given. A clear window, in which it stays under 1 just above the plasmon, is looked for only where the plasmon lies under 5 eV.", "Between 0.5 and 5 eV, a small sphere of it in water absorbs with its most prominent peak at 1.52 eV, where its cross-section for each volume is 8.0 μm² per μm³ and ε is −0.66 + 19i for the polarisation that absorbs most. By 5 eV that cross-section has risen further, to 91. The sphere's plasmon needs ε₁ near −3.5 and a small ε₂.", "From 2.25 eV to 2.69 eV, ε₁ is negative for one polarisation and positive for another, and that is the widest of several such stretches. But to count as hyperbolic it has to be larger in size than ε₂ in both, and no such range is 0.05 eV wide. Within that stretch it comes nearest at 2.54 eV, where ε is −2.9 + 25i across c and 3.2 + 26i along c."]}, "run_times": {"this_property": ["r²SCAN single point with independent-particle optics (8 atoms, 448 k-points, 112-point k-mesh for the optics, 145 bands, k·p interpolation between the k-points): 71 s on 4 vCPUs (AMD EPYC)."]}}